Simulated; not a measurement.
{"defect": "Sn in place of Ga", "place": "3.8 Å into the amorphous InGa₃Zn₂O₈ from interface 1, amorphous InGa₃Zn₂O₈ under amorphous HfO₂", "stack": "amorphous HfO₂ on amorphous InGa₃Zn₂O₈", "series": ["Sn on the Ga site of amorphous InGa₃Zn₂O₈ in a stack of amorphous HfO₂ on amorphous InGa₃Zn₂O₈, by its depth at interface 1, amorphous InGa₃Zn₂O₈ under amorphous HfO₂"], "model": "The clean cell has 260 atoms and is 11.0 × 11.0 Å in the plane. It repeats 14 Å of amorphous InGa₃Zn₂O₈ and 12 Å of amorphous HfO₂, with no vacuum. The periodic stack has 14 Å of amorphous InGa₃Zn₂O₈ and 12 Å of amorphous HfO₂, with two abrupt interfaces and no hydrogen. Both glasses were melted and quenched together, with walls to keep their cations from mixing, on the learned potential NEP89, and then annealed on the learned potential PET-MAD, while a restraint kept the layers from polarising along the normal. This one was chosen from 8 that r²SCAN relaxed, by their energies, gaps, built-in fields and odd coordinations. It was quenched as InGaZnO₄, and Ga then replaced half of the In, evenly in depth and on the sites with fewer neighbours. r²SCAN aged it by keeping whichever of 601 local disturbances lowered it, and relaxed its atoms and its period at a fixed area. The glass rearranged on that replacement, with atoms moving by up to 2.3 Å, so a site may have other neighbours than in the InGaZnO₄ stack. It is one model of many possible local structures.", "method": "Plane-wave PAW DFT in our DFT code, with waves that fade out about a cutoff of 510 eV and end at 561, the one k-point (¼, ¼, ¼) and 0.01 eV of Gaussian smearing. The meta-GGA r²SCAN and the screened hybrid HSE06 each relaxed all the atoms, at a fixed lattice. The learned potential PET-MAD, which knows no charge, relaxed 42 starts near this site and proposed 10 forms. Rough neutral single points, and then the relaxed states' orbitals, suggested which charges could be stable with the Fermi level between about 0.0 and 3.1 eV on HSE06's scale below. No charge past ±4 was tried, nor past ±2 in a cell that differs from the clean one only by an O atom or an added H. r²SCAN relaxed the likeliest forms, and some that were built by rule, with the charge +1 or 0. In each charge that it held, it also relaxed any new form among the lowest two that another learned potential found from those forms and 32 or more distortions. That search had two rounds, whose starts and forms are counted together, repeats included. The second had more and other distortions, and handed up to twice as many forms to r²SCAN. HSE06 relaxed the lowest of them and further starts, with the charge +1 or 0. Each charge's lowest state was then solved again, in every functional, with a free spin and a search for lower electronic states. A charge counts only if it stays at the defect. Its periodic images are removed by this study's own solution of Komsa and Pasquarello's model, with a Gaussian charge and a fitted dipole between layers of calculated permittivity, lined up at the far atoms. As a check, HSE06 relaxed each state again in a cell of twice the area, without that search. A layer's band edges are calculated apart, in the same functional on a k-mesh, and lined up by the potential at its inner atoms. They are the bulk material's, and lack a thin layer's confinement, though a monolayer's are those of the lone sheet. A crystal's have r²SCAN's shift from spin–orbit coupling, which nothing else has, and a glass's lie in the tails of its bands. No energy has vibrations or temperature.", "known_errors": "Against 10 measured levels of dangling bonds at Si and SiC under SiO₂, HSE06 was 0.58 eV off on average (28% of the gap). That failed our check, as it did no better between like cases than predicting no change. On Si its +1/0 levels were on average 0.31 eV too low (28%), and its 0/−1 levels 0.13 eV too high (12%). On SiC those of a C adatom over a second-layer C, which may not be the measured centre, were 2.01 eV too high (62%). Against 46 measured levels of main-group defects in bulk crystals, placed in the middle of such stacks' channels, HSE06 gave a value for 43, and was 0.13 eV off on average (7% of the gap). That missed our marks, but beat predicting no change between like cases. Against 24 measured levels of transition metals placed likewise, HSE06 was 0.18 eV off on average (13% of the gap). That passed our check. Against 9 measured levels in insulators, which are less surely assigned, HSE06 gave a value for 7, and was 0.54 eV off on average (8% of the insulator's calculated gap), mostly too low. That missed our marks, but beat predicting no change between like cases. Against 36 measured valence offsets at insulators, HSE06 was 0.73 eV off on average (36% of their size), mostly too low. That missed our marks, but beat predicting no change between like cases. HSE06's isotropic hyperfine couplings were a median of 22% from 9 measured ones. That missed our marks, but beat predicting no change between like cases. A 4×4 k-mesh moved r²SCAN's formation energies of seven defects by up to 0.03 eV (about 1%) in a stack on Si that is 12 Å wide, and a Si vacancy's by 0.18 eV (about 5%) in one of 11 Å. The search for forms had one round unless the method says two, and it can miss a lower one, above all in a glass. After one round, a harder search put some charge over 0.1 eV lower in r²SCAN in 18 of 70 random defects, by 0.55 eV on average (19% of those formation energies) and up to 1.3. After two, a third round did so in 8 of 50 others, by 0.47 eV on average (23% of those formation energies) and up to 1.0. A state with fewer than two unpaired electrons had our DFT code's light search for lower electronic states, and its standard one lowered none of 180 such states. In 139 defects, VASP's r²SCAN levels on the same structures differed by 0.02 eV on average (0.8% of the first layer's HSE06 gap).", "notes": ["None of the other charges that were tried gave HSE06 a deep level in that range. This cell can't show a shallow level.", "In HSE06 the valence band of amorphous HfO₂ reaches into the gap of amorphous InGa₃Zn₂O₈, to 0.45 eV, so a level or a Fermi level under that lies in that band.", "In the cell of twice the area, the stack rearranged far from the defect in charge +1, so that gives no check."], "conventions": "Edges, levels and orbitals count from each functional's own valence edge of amorphous InGa₃Zn₂O₈, where that layer comes nearest to the defect. A formation energy has the Fermi level there, and exchanges atoms with grey Sn and α-Ga. A solid element has its r²SCAN structure, a dense k-mesh, and no spin unless it's Cr, Mn, Fe, Co or Ni. A hybrid's energy for a metal is a doubtful zero, as the program often warned there of an unstable state, and its search lowered Co and Ni by 0.1 to 0.3 eV an atom. Atoms keep their numbers in the clean stack. The near atoms' places count from the defect's centre, with z across the layers. Each is at its periodic image nearest that, so a bond may cross the cell's edge. An IAO charge is an atom's charge in our DFT code's intrinsic atomic orbitals.", "the_site_in_the_clean_stack_in_HSE06": {"atoms": [{"atom": "Ga5", "bonds_angstrom": ["O 1.891", "O 1.914", "O 1.928", "O 1.952", "O 1.991"], "iao_charge": 1.08}]}, "band_edges_eV": {"HSE06": {"amorphous InGa₃Zn₂O₈": {"valence": 0.0, "conduction": 2.86}, "amorphous HfO₂": {"valence": 0.45, "conduction": 6.0}}, "HISS": {"amorphous InGa₃Zn₂O₈": {"valence": 0.0, "conduction": 3.81}, "amorphous HfO₂": {"valence": 0.48, "conduction": 6.83}}, "TASK": {"amorphous InGa₃Zn₂O₈": {"valence": 0.0, "conduction": 2.71}, "amorphous HfO₂": {"valence": 0.31, "conduction": 5.63}}, "r²SCAN": {"amorphous InGa₃Zn₂O₈": {"valence": 0.0, "conduction": 1.71}, "amorphous HfO₂": {"valence": 0.33, "conduction": 4.78}}}, "lowest held charges as the Fermi level rises through the gap of amorphous InGa₃Zn₂O₈": {"HSE06": ["+1"], "HISS": ["+1"], "TASK": ["+1"], "r²SCAN": ["+1"]}, "charge_states": [{"charge": "+1", "formation_energy_eV": {"HSE06": -1.66, "HISS": -2.27, "r²SCAN": -0.89}, "in_HSE06": {"net_spin_moment_mu_B": 0, "atoms": [{"atom": "Sn261", "bonds_angstrom": {"O250": 2.026, "O249": 2.03, "O218": 2.046, "O105": 2.073, "O191": 2.111, "O260": 2.155}, "iao_charge": 1.76}, {"atom": "Ga2", "bonds_angstrom": {"O90": 1.846, "O78": 1.865, "O212": 1.896, "O249": 1.948, "O91": 2.155}, "iao_charge": 1.04, "iao_charge_in_the_clean_stack": 1.06}, {"atom": "O195", "bonds_angstrom": {"Ga15": 1.959, "Hf143": 2.154, "Hf144": 2.243}, "bond_angles_degrees": [89.2, 100.0, 101.3], "iao_charge": -0.81, "iao_charge_in_the_clean_stack": -0.8}, {"atom": "Ga3", "bonds_angstrom": {"O80": 1.864, "O101": 1.877, "O95": 1.931, "O105": 1.964}, "bond_angles_degrees": [83.0, 96.5, 98.7, 102.7, 127.8, 153.7], "iao_charge": 1.05, "iao_charge_in_the_clean_stack": 1.04}, {"atom": "O249", "bonds_angstrom": {"Ga2": 1.948, "Zn42": 1.975, "Sn261": 2.03}, "bond_angles_degrees": [92.7, 116.1, 121.1], "iao_charge": -0.95, "iao_charge_in_the_clean_stack": -0.88}, {"atom": "Zn41", "bonds_angstrom": {"O85": 1.879, "O76": 1.887, "O84": 1.908}, "bond_angles_degrees": [102.0, 116.5, 135.3], "iao_charge": 1.5, "iao_charge_in_the_clean_stack": 1.52}, {"atom": "O191", "bonds_angstrom": {"Ga11": 1.836, "Sn261": 2.111, "In26": 2.166}, "bond_angles_degrees": [102.8, 109.4, 128.1], "iao_charge": -0.82, "iao_charge_in_the_clean_stack": -0.95}, {"atom": "Hf164", "bonds_angstrom": {"O221": 1.94, "O248": 2.008, "O88": 2.091, "O198": 2.128, "O117": 2.182, "O73": 2.438}, "iao_charge": 1.58, "iao_charge_in_the_clean_stack": 1.61}], "new_bonds_angstrom": {"O73–Hf164": 2.44, "O105–Sn261": 2.07, "Hf173–O201": 2.22, "Hf178–O242": 2.14, "O191–Sn261": 2.11, "O218–Sn261": 2.05, "O249–Sn261": 2.03, "O250–Sn261": 2.03, "O260–Sn261": 2.16}, "broken_bonds_angstrom": {"Ga2–O195": 2.62, "Ga3–O249": 2.63, "Zn41–O191": 3.55, "Hf164–O201": 3.41, "Hf166–O221": 3.26, "Hf172–O242": 3.05, "Hf176–O221": 2.96}, "largest_move_of_a_host_atom_angstrom": {"within 5 Å": 0.91, "beyond": 0.96}, "included_correction_for_periodic_images_eV": 0.03, "near_atoms_angstrom": {"Sn261": [0.0, 0.0, 0.0], "O250": [0.51, 1.96, -0.11], "O249": [-0.83, -1.85, -0.15], "O218": [-1.7, 0.69, 0.91], "O105": [1.56, -0.75, -1.13], "O191": [1.43, -0.54, 1.46], "O260": [-0.9, 0.23, -1.94], "Zn42": [-2.13, -1.26, -1.52], "Ga9": [-0.79, 3.07, -0.85], "Ga3": [1.42, -2.71, -1.21], "In26": [3.27, -0.6, 0.33], "O195": [-0.93, -0.68, 3.17], "Ga2": [-1.42, -2.66, 1.52], "Ga19": [1.87, 2.69, 1.01], "Ga15": [-1.95, 0.95, 2.81], "Ga11": [1.38, -1.97, 2.61], "Ga20": [-3.3, 1.53, 0.27], "O78": [0.28, -3.26, 1.97], "O76": [1.44, 2.26, 2.73], "O212": [-3.06, -1.77, 1.88], "O95": [3.1, -2.64, -0.26], "O101": [1.15, -2.83, -3.07], "O80": [0.82, -4.36, -0.61], "O90": [-2.2, -4.18, 0.83], "Hf143": [0.12, -0.14, 4.97], "Zn41": [2.82, 1.66, 3.86], "Hf144": [-2.77, -1.6, 4.06], "O91": [-1.94, -3.46, 3.45], "O84": [1.85, 0.89, 5.31], "O85": [4.58, 1.04, 3.61], "O117": [4.21, -2.21, 5.78], "O73": [4.86, 0.58, 6.49], "O198": [2.44, 0.04, 7.76], "Hf164": [4.07, -1.34, 7.78], "O221": [3.08, -2.49, 8.99], "O88": [-5.4, -2.76, 7.79], "O248": [5.3, -0.24, 8.93]}}, "higher_forms_without_the_electronic_search": {"r²SCAN": [{"eV_higher": 0.1, "net_spin_moment_mu_B": 0, "new_bonds_angstrom": {"O105–Sn261": 2.08, "Hf178–O242": 2.55, "O191–Sn261": 2.13, "O218–Sn261": 2.06, "O249–Sn261": 2.04, "O250–Sn261": 2.03, "O260–Sn261": 2.17}, "broken_bonds_angstrom": {"Ga2–O195": 2.49, "Ga3–O249": 2.59, "Zn41–O191": 3.5}}, {"eV_higher": 0.27, "net_spin_moment_mu_B": 0, "new_bonds_angstrom": {"Zn42–O101": 2.17, "Zn60–O213": 2.2, "O73–Hf164": 2.44, "O105–Sn261": 2.06, "Hf171–O255": 2.58, "Hf173–O201": 2.26, "Hf178–O242": 2.11, "O191–Sn261": 2.16, "O218–Sn261": 2.02, "O249–Sn261": 2.07, "O250–Sn261": 2.05, "O260–Sn261": 2.18}, "broken_bonds_angstrom": {"Ga2–O195": 2.77, "Ga8–O211": 2.92, "In28–O90": 2.95, "Zn41–O191": 3.4, "Zn42–O112": 3.55, "Zn60–O109": 2.66, "Hf164–O201": 3.38, "Hf172–O242": 3.14, "Hf176–O221": 2.87}}, {"eV_higher": 0.44, "net_spin_moment_mu_B": 0, "new_bonds_angstrom": {"Ga9–O260": 2.11, "Zn42–O90": 2.04, "Zn60–O213": 2.23, "O73–Hf164": 2.44, "O105–Sn261": 2.07, "Hf171–O255": 2.59, "Hf173–O201": 2.26, "Hf178–O242": 2.13, "O191–Sn261": 2.17, "O218–Sn261": 2.06, "O249–Sn261": 2.01, "O250–Sn261": 2.02, "O260–Sn261": 2.11}, "broken_bonds_angstrom": {"Ga3–O249": 2.47, "Ga8–O211": 2.83, "In28–O90": 3.19, "In38–O123": 2.74, "Ga40–O123": 2.81, "Zn41–O191": 3.47, "Zn42–O260": 3.78, "Zn60–O109": 2.6, "Hf164–O201": 3.39, "Hf172–O242": 3.15, "Hf176–O221": 2.85}}]}}], "charges_tried_and_not_held": {"HSE06": {"0": "an electron lay in the stack's own empty states, wholly or in part"}, "r²SCAN": {"0": "an electron lay in the stack's own empty states, wholly or in part"}}, "agreement_of_the_functionals": {"formation_energies_of_one_sign": "1 of 1"}, "run_times": ["r²SCAN relaxation in our DFT code (260 atoms): 227 s on 16 vCPUs (AMD EPYC).", "search of the defect's forms with the learned potential PET-MAD, 2 runs (260 atoms): 306 to 346 s each on 16 vCPUs (AMD EPYC).", "r²SCAN single point with a search for lower states in our DFT code (260 atoms): 201 s on 32 vCPUs (AMD EPYC).", "r²SCAN rough single points on the proposed forms in our DFT code, 2 runs (260 atoms): 68 to 251 s each on 16 vCPUs (AMD EPYC 9755).", "r²SCAN relaxation in our DFT code, 10 runs (260 atoms): 17 to 30 s each on one H100.", "relaxations with a learned potential, and not DFT, 2 runs (260 atoms): 10 to 13 s each on one shared H100.", "r²SCAN single point with a search for lower states in our DFT code (260 atoms): 20 s on one H100.", "HSE06 relaxation in our DFT code (260 atoms): 405 s on 32 vCPUs (AMD EPYC).", "HSE06 single point with a search for lower states in our DFT code (260 atoms): 1,134 s on 32 vCPUs (AMD EPYC).", "HSE06 relaxation in our DFT code, 3 runs (260 to 520 atoms): 23 to 83 s each on one H100.", "HSE06 single point with a search for lower states in our DFT code (260 atoms): 68 s on one H100.", "HISS single point with a search for lower states in our DFT code (260 atoms): 80 s on one H100.", "HISS single point with a search for lower states in our DFT code (260 atoms): 1,857 s on 32 vCPUs (Intel Xeon).", "TASK single point with a search for lower states in our DFT code (260 atoms): 23 s on one H100.", "TASK single point with a search for lower states in our DFT code (260 atoms): 219 s on 32 vCPUs (AMD EPYC).", "HSE06 relaxation in our DFT code (520 atoms): 54 s on one H200."]}